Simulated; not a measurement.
{"formula": "SrCa4Ga2", "space_group": "P2_1/m", "property": "magnetic ground state among collinear orders", "method": {"name": "r²SCAN", "program": "dft", "known_error": "On metals with no moment on V to Ni or in an f shell in our tests, it told rightly whether a magnet has a net moment or is an antiferromagnet in 4 of 7, gave moments to 7 of 18 that have no magnetic order, and made weak magnets' moments several times too large. Its competing phases and elements may have used any of our builds. Put on one zero, their energies agreed within 0.13 meV per atom in nine of ten, but about one magnetic run in fifty ended in another state."}, "notes": ["The moments are spins alone, and a site's is that within a sphere whose radius is about 0.4 of its atom's shortest bond.", "A label such as Ga1 counts that element's sites, in the structure's order.", "The polarisation is averaged over about 0.1 eV."], "caution": "Some of these results are doubtful; see the notes after them.", "values": {"magnetic_order": "ferrimagnetic", "kind_of_order_is_decided_in_this_method": false, "net_moment_μB_per_formula_unit": 0.14, "magnetisation_T": 0.007, "site_moments_μB": {"Ga1": 0.08, "Ga2": -0.06}, "spin_polarisation_at_fermi_level_percent": 20, "list_of_orders": [{"order": "weak moments", "energy_meV_per_magnetic_atom": 0}, {"order": "no moments", "energy_meV_per_magnetic_atom": 12.0}]}, "structure": {"cell": {"a": 8.452, "b": 6.83, "c": 8.909, "beta": 112.07}, "sites": [["Sr", "2e", 0.0024, 0.25, 0.1474], ["Ca", "2e", 0.3835, 0.25, 0.0154], ["Ca", "2e", 0.6597, 0.25, 0.7291], ["Ca", "4f", 0.2391, 0.4997, 0.5727], ["Ga", "2e", 0.03, 0.25, 0.7343], ["Ga", "2e", 0.4204, 0.25, 0.372]], "relaxed_in": "r²SCAN", "starting_structure": "a calculated one from the Alexandria database"}, "ground_state": {"method": "r²SCAN", "program": "dft", "energy_above_hull_meV_per_atom": 56}, "notes_on_the_results": {"notes": ["A rougher run with slight opposed spins ended close enough in energy to parallel spins that those may not be the lowest, so the kind of order isn't decided.", "By their coarse meshes of k-points, the list's energies can be several meV off.", "Spins are parallel out to 4.05 Å, and opposed in all of the Ga1–Ga2 pairs at 4.94 Å and in none of the Ga1–Ga1 pairs at 5.27 Å. DFT often gives a metal weak moments that the real one lacks, so this one's may not be real.", "This is the lowest state found from seven collinear starts. The list's distances and energies, per Ga, are from rougher runs with fewer k-points, on the structure relaxed from parallel spins. With the full k-points, and relaxed only where that promised a gain, the best other state whose large spins aren't parallel, which has no moments, lies 13.5 meV per Ga higher. One rougher run, whose opposed spins are slight within the atomic spheres, ended 4.2 meV per Ga above parallel spins, and isn't counted among the other states. So parallel spins may lead by less or not at all."]}}